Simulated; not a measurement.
{"formula": "KTi3Si2O(PO4)6", "space_group": "P-31c", "property": "band gap", "method": {"name": "HSE06, without phonons or spin–orbit coupling", "program": "dft", "known_error": "In our tests on seven magnetic oxides of Ti or V, HSE06's gap was 0.9 to 2.2 eV wider than the measured one."}, "notes": ["HSE06 can hold up moments and open a false gap in a compound that is really a metal, as many with one d electron or a mixed valence are.", "The remaining notes are on the crystal's structure and ground state.", "r²SCAN+U can choose the wrong magnetic order, or give one to a crystal that really has none.", "A U can give moments to a compound with one d electron that really has none, as it does the metal SrVO₃, and VO₂, whose ions really pair."], "caution": "Some of these results are doubtful; see the notes after them.", "structure": {"cell": {"a": 8.336, "c": 17.09}, "sites": [["K", "2c", "1/3", "2/3", 0.25], ["Ti", "2d", "2/3", "1/3", 0.25], ["Ti", "4f", "1/3", "2/3", 0.0248], ["Si", "4e", 0, 0, 0.0927], ["P", "12i", 0.0506, 0.3817, 0.6095], ["O", "2b", 0, 0, 0], ["O", "12i", 0.0212, 0.1909, 0.1262], ["O", "12i", 0.12, 0.5181, 0.0948], ["O", "12i", 0.1396, 0.4787, 0.6857], ["O", "12i", 0.1848, 0.4423, 0.5413]], "relaxed_in": "r²SCAN+U (U = 1.4 eV on Ti)", "starting_structure": "a measured one from the Crystallography Open Database"}, "values": {"band_gap_eV": 0.2, "gap_type": "direct", "valence_top_at": "Γ", "conduction_bottom_at": "Γ", "least_direct_gap_eV": 0.2, "sizes_of_the_largest_moments_within_atomic_spheres_μB": {"Ti": 0.38}}, "ground_state": {"method": "r²SCAN+U", "program": "dft", "energy_above_hull_meV_per_atom": 7, "band_gap_eV": 0.0, "magnetic_order": "ferromagnetic", "kind_of_order_is_decided_in_this_method": false}, "notes_on_the_results": {"notes": ["Those differ slightly, which adds to the error of any difference between the runs, and can by itself fail a check.", "Both edges belong to the majority spin.", "HSE06's state is the lower of two that were found with the d or f orbitals filled differently, by 2 meV per atom.", "The remaining notes are on the crystal's structure and ground state.", "The magnetic order is undecided, since the lowest states are too close to rank with confidence.", "The Ti ions lie on a symmetry axis and, by a rough count from the net moment, may have their d level partly filled. Uniform strains that split it led to no clearly lower state, but no run started from a Jahn–Teller distortion that alternates from ion to ion. So r²SCAN+U could have missed a gap that needs such a distortion, or an order of the orbitals or charges.", "The ground state's Fermi level lies less than 0.1 eV above a gap of about 3.1 eV, with 2 electrons between them for every 74 atoms, and less than 0.1 eV below a gap of about 0.6 eV, with 2 holes between them for every 74 atoms. A functional without exact exchange, or a high symmetry, can spread out a carrier that the real crystal traps.", "The crystal comes out as a metal with its U, which suits insulators: a U favours moments, and an order of charges or orbitals that would open a gap can be missed."]}, "run_times": {"this_property": ["HSE06 single point with band energies, 3 runs (74 atoms, 4 k-points, spin-polarised): from 2.1 min (bands at 5 k-points) to 7.3 min (bands at 10 k-points) on 32 vCPUs (AMD EPYC), summing to 14 min.", "PBEsol+U single point (74 atoms, 4 k-points, spin-polarised): 69 s on 4 vCPUs (AMD EPYC).", "PBEsol+U search for the lowest filling of the orbitals (74 atoms, 4 k-points, spin-polarised, light settings): 10 min on 16 vCPUs (AMD EPYC).", "PBEsol+U single point (74 atoms, 4 k-points, spin-polarised): 45 s on 4 vCPUs (AMD EPYC).", "Together these used 10 vCPU-hours."]}}